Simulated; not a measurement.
{"formula": "Ni3Ge0.75Fe0.25", "space_group": "Pm-3m", "property": "random alloy", "of": {"alloy": "Ni3Ge1-xFex", "x": 0.25}, "method": {"name": "r²SCAN on a special quasirandom cell of 64 atoms, at 0 K and without the entropy of mixing", "program": "The DFT code, and icet 4.0 for the arrangement", "known_error": "We have no test on such alloys, and in our tests on eight alloys of two metals, the mixing energy missed the measured or fitted one by 17 meV per atom on average, and by 48 in Cu–Au."}, "notes": ["Those differ slightly, which adds to the error of any difference between the runs, and can by itself fail a check.", "In our tests on metals, r²SCAN made strong magnets' moments 14% too large on average, and gave moments to many that have no magnetic order, which can also shift a mixing energy.", "The cell holds only 4 Fe atoms, so it is a rough stand-in for a random alloy.", "The distances are means over each shared site's 12 nearest atoms.", "r²SCAN puts the magnetic metals Cr, Fe and Co too low in energy beside many of their compounds, so one that has been made can seem unstable, most of all where that element is among its competing phases. In our tests, the formation energies of CoSb, Co₂P, Zr₂Co, HfCo₂, FeGe, FeSi and Cr₃Si lay about 0.1 to 0.2 eV per atom above measured ones, but those of Pt's alloys with Cr or Fe (CrPt₃, FePt, FePt₃ and Fe₃Pt) lay about as far below."], "values": {"mixing_energy_meV_per_atom": 17.4, "interaction_parameter_eV_per_shared_site": 0.371, "formation_energy_eV_per_atom": -0.198, "net_spin_moment_μB_per_atom": 0.42, "mean_sizes_of_spin_moments_in_atomic_spheres_μB": {"Ni": 0.35, "Fe": 3.27}, "density_g_per_cm3": 9.23, "volume_Å3_per_atom": 11.0, "volume_above_vegards_law_percent": 0.2, "mean_nearest_neighbour_distances_Å": {"Ni–Ge": 2.5, "Ni–Fe": 2.49}}, "structure": {"cell": {"a": 3.53}, "sites": [["Ni", "3c", 0, 0.5, 0.5], [{"Ge": 0.75, "Fe": 0.25}, "1a", 0, 0, 0]], "relaxed_in": "r²SCAN", "starting_structure": "one between the relaxed Ni3Ge and FeNi3, both begun in the structure of Ni3Ge, which is a calculated one from the Materials Project"}, "ground_state": {"method": "r²SCAN", "program": "dft", "energy_above_hull_meV_per_atom": 17}, "notes_on_the_results": {"notes": ["The mixing energy takes the end members on the cell's own k-points, and would be 17.2 meV per atom with them on their usual meshes. In our tests on small cells of metals, the k-points left errors of up to 4 meV per atom in the mixing energy.", "The cell's spins were started in the ferromagnetic order that was found for FeNi3. No other start was tried, so a lower state may exist, and a real alloy's spins may be disordered. The mixing energy is taken from each end member's own lowest state, which for Ni3Ge has no moments.", "The structure is the supercell's average, in Ni3Ge's symmetry, and the atoms lie up to 0.03 Å from its sites. A learned potential took the relaxation's first steps, and DFT finished it.", "The formation energy is relative to ferromagnetic fcc Ni, diamond Ge and ferromagnetic bcc Fe.", "Another structure of this formula, one from Alexandria in space group P4/mmm, lies 8 meV per atom below the crystal. That structure has a formation energy of −0.206 eV per atom and 11.0 Å³ per atom, and is listed with 16 atoms in its primitive cell. On its own mesh of k-points, that structure's gap is zero in r²SCAN."]}, "run_times": {"this_property": ["r²SCAN single point, 23 runs: from 3 s (4 atoms, 256 k-points, spin-polarised) to 27 s (8 atoms, 432 k-points, spin-polarised, light settings) on 4 vCPUs, summing to 4.3 min.", "r²SCAN single point (64 atoms, 5×5×5 k-mesh, spin-polarised): 12 min on 32 vCPUs (AMD EPYC).", "r²SCAN relaxation, 2 runs (4 atoms, 864 k-points, spin-polarised): 9 s (4 steps) and 27 s (5 steps) on 4 vCPUs (AMD EPYC).", "r²SCAN relaxation, 3 runs (spin-polarised): from 8 s (4 atoms, 4,394 k-points, 4 steps) to 14 s (8 atoms, 432 k-points, 6 steps) on 16 vCPUs, summing to 31 s.", "r²SCAN single point with band energies, 2 runs (4 atoms, bands at 176 k-points): 5 s (11×11×11 k-mesh) and 23 s (5,324 k-points, spin-polarised) on 4 vCPUs (AMD EPYC).", "The learned potential PET-OMat, first guess at the structure, which DFT may not use (4 atoms): 7 s on 4 vCPUs (Intel Xeon).", "r²SCAN single point (4 atoms, 686 k-points, spin-polarised, light settings): 8 s on 4 vCPUs (AMD EPYC).", "The learned potential PET-OMat, relaxations of the shaken end members, with the choice of their supercell (64 atoms): 14 s on 4 vCPUs (Intel Xeon).", "icet and the learned potential PET-OMat, search for a special quasirandom structure, and its relaxation to start DFT from (64 atoms): 15 s on 4 vCPUs (Intel Xeon).", "r²SCAN relaxation (64 atoms, 4×4×4 k-mesh, spin-polarised, 4 steps): 3.0 h on 16 vCPUs (AMD EPYC).", "Together these used 56 vCPU-hours.", "Its runs, timed or not, include those on its pure end members."]}}